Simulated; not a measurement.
{"formula": "C10H13N3O7", "space_group": "P2_1", "property": "orbital make-up of the electronic states", "method": {"name": "r²SCAN+rVV10, with Löwdin's projections of the states", "program": "our DFT code", "known_error": "In our tests on 61 crystals, our DFT code and VASP agreed within 0.05 eV on a centre and 1 point on a share nine times in ten, but another choice of orbitals often changes a share by 10 to 60% of itself, and typically moves a centre by 0.1 eV, or by 0.3 for an early metal's d and 0.7 for a metal's p."}, "notes": ["Our DFT code projects the states on free atoms' orbitals, made orthogonal by Löwdin's method, and our own script averages over energy, so counts and shares are approximate.", "A shell's centre is the mean energy of the middle 80% of its filled states, over all its element's atoms, and its marks are the means around their 10% and 90% points. Its count includes its share of the bonds, so a formally empty shell has one too.", "What a shell has below the lowest energy that is counted, as in the 2s bands of N, O and F, is left out, so its count can be short.", "Energies are from the valence-band top, and states are counted down to −12 eV. A shell may have gaps between its marks, so its centre is a mean and needn't be a level. Weight in a distant band can pull a mark far out, and the centre too.", "The shares of the highest filled and the lowest empty state are means over any states that are degenerate with them. Those within 0.3 eV can differ, since a flatter band nearby can outweigh that state.", "The rest of the states lies in shells that aren't named, such as most elements' outer s, or in no orbital, as between the atoms.", "The remaining notes are on the crystal's structure and ground state.", "In a crystal of molecules, the gap in r²SCAN+rVV10 was typically 35 to 45% narrower than by G₀W₀ in our tests."], "structure": {"cell": {"a": 5.351, "b": 8.046, "c": 14.919, "beta": 96.64}, "sites": [["C", "2a", 0.0026, 0.0152, 0.1944], ["C", "2a", 0.0162, 0.938, 0.0385], ["C", "2a", 0.0965, 0.4286, 0.8826], ["C", "2a", 0.0755, 0.9234, 0.3557], ["C", "2a", 0.1122, 0.5, 0.7188], ["C", "2a", 0.1062, 0.7378, 0.3451], ["C", "2a", 0.2161, 0.1147, 0.1911], ["C", "2a", 0.2294, 0.0359, 0.0377], ["C", "2a", 0.2548, 0.5306, 0.2533], ["C", "2a", 0.3312, 0.1258, 0.1129], ["H", "2a", -0.0041, 0.5792, 0.54], ["H", "2a", 0.0566, 0.371, 1.0218], ["H", "2a", 0.1172, 0.8954, 0.4956], ["H", "2a", 0.1835, 0.4105, 0.5482], ["H", "2a", 0.1611, 0.6235, 0.6954], ["H", "2a", 0.0847, 0.4618, 0.2624], ["H", "2a", 0.2631, 0.3527, 0.8803], ["H", "2a", 0.2579, 0.9818, 0.3541], ["H", "2a", 0.2855, 0.4267, 0.7283], ["H", "2a", 0.2932, 0.1824, 0.2509], ["H", "2a", 0.4133, 0.4825, 0.2984], ["H", "2a", 0.2961, 0.5275, 0.1838], ["H", "2a", 0.4966, 0.2019, 0.1095], ["O", "2a", 0.032, 0.6354, 0.3953], ["O", "2a", 0.2676, 0.9588, 0.8908], ["O", "2a", 0.2203, 0.7047, 0.2729], ["O", "2a", 0.2608, 0.2517, 0.4112], ["O", "2a", 0.3334, 0.7791, 0.5821], ["O", "2a", 0.4753, 0.3478, 0.5327], ["O", "2a", 0.471, 0.6414, 0.046], ["N", "2a", -0.0022, 0.9547, 0.4459], ["N", "2a", 0.3498, 0.0456, 0.9554], ["N", "2a", 0.4659, 0.2915, 0.4531]], "relaxed_in": "r²SCAN+rVV10", "starting_structure": "a measured one from the Crystallography Open Database"}, "values": {"filled_shells": {"C 2p": {"electrons_per_atom": 2.7, "centre_eV": -4.77, "lower_mark_eV": -9.2, "upper_mark_eV": -1.1}, "H 1s": {"electrons_per_atom": 0.6, "centre_eV": -5.63, "lower_mark_eV": -9.9, "upper_mark_eV": -2.6}, "O 2p": {"electrons_per_atom": 4.4, "centre_eV": -3.26, "lower_mark_eV": -8.0, "upper_mark_eV": -0.8}, "N 2p": {"electrons_per_atom": 2.6, "centre_eV": -7.41, "lower_mark_eV": -8.9, "upper_mark_eV": -4.9}}, "shares_within_0.3_eV_of_the_valence_band_top_percent": {"O 2p": 95, "C 2p": 3, "N 2p": 2, "the rest": 1}, "shares_within_0.3_eV_of_the_conduction_band_bottom_percent": {"O 2p": 42, "C 2p": 29, "N 2p": 26, "H 1s": 1, "the rest": 3}, "shares_of_the_highest_filled_state_percent": {"O 2p": 95, "C 2p": 3, "N 2p": 1, "the rest": 1}, "shares_of_the_lowest_empty_state_percent": {"O 2p": 40, "C 2p": 30, "N 2p": 25, "H 1s": 1, "the rest": 3}}, "ground_state": {"method": "r²SCAN+rVV10", "program": "our DFT code", "energy_above_hull_meV_per_atom": 411, "magnetic_order": "none"}, "notes_on_the_results": {"notes": ["The remaining notes are on the crystal's structure and ground state.", "Its volume ends 8% smaller than in the measured structure from which it began. The calculation leaves out thermal and zero-point expansion."]}, "run_times": {"this_property": ["Our DFT code, r²SCAN+rVV10 single point with density of states (66 atoms, 45 k-points, 308-point k-mesh for the density of states): 3.7 min on 16 vCPUs (AMD EPYC)."]}}